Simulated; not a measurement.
{"formula": "Fe3Nb(PO4)6", "space_group": "R3", "property": "plasma frequency and Fermi velocity", "method": {"name": "r²SCAN+U (U = 2.5 eV on Fe)", "program": "The DFT code and BoltzTraP2 26.3.1", "known_error": "In our tests on 28 metals, its plasma frequencies missed the measured ones by 13% in the median and were mostly too high, most of all in the magnets Fe and FeSn, at 1.7 and 2.6 times the measured."}, "notes": ["BoltzTraP2 interpolated the bands from 604 irreducible k-points. The sums over the Fermi surface are at 300 K, without spin–orbit coupling. The plasma frequency is Drude's, unscreened. All electrons are taken to have one mean free path λ, which isn't calculated. Correlations that make electrons heavier are left out.", "These figures depend on the U, and this method can leave a real Mott insulator metallic.", "These are the figures of the magnetic order that is given, and can change much with that order.", "The remaining notes are on the crystal's structure and ground state.", "r²SCAN+U can choose the wrong magnetic order, or give one to a crystal that really has none."], "caution": "The crystal's structure or ground state is in some doubt; see the notes after the results.", "structure": {"cell": {"a": 8.518, "c": 22.05}, "sites": [["Fe", "3a", 0, 0, 0], ["Fe", "3a", 0, 0, 0.219], ["Fe", "3a", 0, 0, 0.5065], ["Nb", "3a", 0, 0, 0.7214], ["P", "9b", 0.0087, 0.7197, 0.1114], ["P", "9b", 0.0502, 0.3835, 0.2758], ["O", "9b", -0.0126, 0.8033, 0.7702], ["O", "9b", 0.0139, 0.8201, 0.0536], ["O", "9b", 0.07, 0.2159, 0.5567], ["O", "9b", 0.0822, 0.2254, 0.2659], ["O", "9b", 0.1362, 0.4854, 0.6144], ["O", "9b", 0.1474, 0.4814, 0.3347], ["O", "9b", 0.1774, 0.7197, 0.8309], ["O", "9b", 0.1949, 0.742, 0.1215]], "relaxed_in": "r²SCAN+U (U = 2.5 eV on Fe)", "starting_structure": "a calculated one from the Alexandria database"}, "values": {"plasma_frequency_eV": 0.57, "rms_fermi_velocity_1e5_m_per_s": 0.79, "resistivity_times_mean_free_path_1e-16_ohm_m2": 130, "lowest_plasma_frequency_eV": 0.3, "highest_plasma_frequency_eV": 0.89, "resistivity_times_mean_free_path_along_best_axis_1e-16_ohm_m2": 57.6, "resistivity_times_mean_free_path_along_worst_axis_1e-16_ohm_m2": 353, "spin_polarisation_of_current_percent": -100}, "ground_state": {"method": "r²SCAN+U", "program": "dft", "energy_above_hull_meV_per_atom": 119, "magnetic_order": "ferrimagnetic"}, "notes_on_the_results": {"notes": ["The plasma frequency is 0.30 eV in the ab plane and 0.89 along c, with a root mean square of 0.57.", "The resistivity times λ is 353 × 10⁻¹⁶ Ω m² in the ab plane and 57.6 along c, with a harmonic mean of 130.", "The mean plasma frequency is 0.00 eV for the majority spin and 0.57 eV for the minority spin, which add in squares. In these sums the two spins have 0.00 and 0.27 states per eV and atom. With one relaxation time, the current's spin polarisation is 100%, in favour of the minority spin.", "The remaining notes are on the crystal's structure and ground state.", "The Fe ions lie on a symmetry axis and, by a rough count from the net moment, may have their d level partly filled. Uniform strains that split it led to no clearly lower state, but no run started from a Jahn–Teller distortion that alternates from ion to ion. So r²SCAN+U could have missed a gap that needs such a distortion, or an order of the orbitals or charges.", "The ground state's Fermi level lies about 0.5 eV below a gap of about 2.1 eV, with 4 holes between them for every 34 atoms.", "The crystal comes out as a metal with its U, which suits insulators: a U favours moments, and an order of charges or orbitals that would open a gap can be missed."]}, "run_times": {"this_property": ["r²SCAN+U single point with band energies, 8 runs (34 atoms, 6×6×6 k-mesh, spin-polarised): from 96 s (bands at 35 k-points) to 4.4 min (bands at 320 k-points) on 16 vCPUs (AMD EPYC), summing to 25 min.", "BoltzTraP2, band interpolation and Boltzmann transport, 4 runs (34 atoms): from 3 s (16 bands, 35 irreducible k-points) to 5 s (16 bands, 604 irreducible k-points) on 4 vCPUs (AMD EPYC), summing to 15 s.", "Together these used 6.8 vCPU-hours."]}}